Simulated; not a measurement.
{"material": "P6₃/mmc Zr(0001) on P-3m1 Sb₂Te(0001)", "family": "joints between two conductors", "design": {"substrate": "Sb2Te", "film": "Zr", "fit": 1}, "method": "One abrupt interface between two stoichiometric slabs in vacuum, at 0 K, with the film strained to the substrate. Indices are on the axes of each space group's standard setting. Each crystal was relaxed beforehand in r²SCAN+rVV10 in VASP. The learned potential PET-MAD ranked its faces and endings, and with D3 chose the arrangement, and but for magnetic metals and some other magnets set the film's thinning and inner displacements and each slab's far face, which DFT holds as they are. r²SCAN+rVV10 in our DFT code (PAW, 480 eV, dipole correction) relaxed up to 6 Å on each side of the interface, and the same atoms of each slab alone, for up to three pairs of endings. The values are those of the pair with the highest work of separation less the cost of its two cuts, which is the potential's less what the bare slabs gain in DFT.", "check_against_measurements": {"summary": "The works were compared with published values for 30 pairs. The 6 pairs of solid elements, whose values rest on estimated surface energies, were 0.27 J/m² off (root mean square), but the 24 of a metal on a carbide, nitride or boride, mostly measured as liquid drops and then raised by 28% (the median by which the solid metals' calculated surface energies exceed their liquids' measured surface tensions), were 1.3 J/m² too high on average, and their differences hardly beat predicting none (1.15 against 1.26 J/m²). The work functions of 41 faces, nearly all of elements, were 0.31 eV off, and 0.11 eV too low on average. Works between other compounds, and the distance, are unchecked. About a fifth of the library was added after this comparison: most of its magnets, ordered alloys and semimetals, every crystal of over 24 atoms, and those with Pr, Nd or a noble gas.", "properties": {"work of separation": {"bar": "missed, with an error in a change of 1.18 J/m², against a bar of 0.45 and 1.44 for predicting no change", "least_change_taken_as_resolved": "1.45 J/m²"}, "contact potential": {"bar": "missed, with an error in a change of 0.41 eV, against a bar of 0.30 and 0.82 for predicting no change", "least_change_taken_as_resolved": "0.45 eV"}}}, "warnings": ["Nothing tests how far the two crystals would react in time, or whether this interface could be grown. Other faces, endings or oxygen contents can give very different values."], "caution": "Some of these results are doubtful; see the notes after them.", "substrate": {"formula": "Sb2Te", "space_group": "P-3m1", "lattice_lengths_A": [4.316, 4.316, 17.768], "face": "(0001)", "cells_in_the_ending": 1, "outer_planes_before_relaxing": "Te, Sb at 1.7 Å", "on_the_relaxed_bare_face": "each element's outermost atom lies at a depth of 0.0 Å for Te and 1.7 Å for Sb", "bare_work_function_eV": 4.41}, "film": {"formula": "Zr", "space_group": "P6_3/mmc", "lattice_lengths_A": [3.236, 3.236, 5.14], "face": "(0001)", "cells_in_the_ending": 1, "outer_planes_before_relaxing": "Zr, Zr at 2.6 Å", "note": "The lattice lengths are the unstrained crystal's, and the bare levels the strained film's.", "bare_work_function_eV": 4.38}, "fit": "7 cells of Zr(0001) on 4 of Sb₂Te(0001), with [1-540] along [11-20], in 64.5 Å² and 71 atoms; the film is strained by +0.8% and +0.8% in the plane and −0.4% along its normal", "values": {"work_of_separation_J_per_m2": 1.75, "shortest_distance_across_A": 2.83, "contact_potential_eV": -0.04}, "standard_errors": {"work_of_separation_J_per_m2": 0.04, "contact_potential_eV": 0.07}, "definitions": {"work_of_separation_J_per_m2": "The energy to part the interface into two relaxed slabs, with the film still strained.", "shortest_distance_across_A": "The shortest distance between an atom of the substrate and one of the film.", "contact_potential_eV": "The film's work function less the substrate's, on the bare faces that join.", "standard_errors": "Rough allowances for tied endings, a field in a slab, charge in r²SCAN's bands or a semimetal's gap on the k-mesh. They aren't statistical, and leave out the method's own error."}, "search": ["the learned potential PET-MAD, with D3's dispersion, relaxed 32 placings of 2 pairs of endings, and has a work of separation of 1.99 J/m² for this one", "Sb₂Te ends, before relaxing and in one cell of its face, in Te, Sb at 1.7 Å", "Zr ends, before relaxing and in one cell of its face, in Zr, Zr at 2.6 Å"], "other_endings": ["in the same DFT with Sb₂Te ending in Sb, Sb at 1.5 Å, which ranks 0.07 J/m² behind: contact potential +0.03 eV and work of separation 1.68 J/m², with a bare work function of 4.34 eV for Sb₂Te and Zr–Sb nearest across (its joined cell's furthest atom, of Sb, moved 0.33 Å)", "another pair of endings ties with the first, in this ranking or in the potential's alone, so its values could have come first"], "bonding": "shortest distance across 2.83 Å (Zr–Te, the film's atom first); contacts within 1.17 times their covalent radii and 0.7 Å of both atoms' shortest: Zr–Te 18.6 per nm² at 2.83–3.17 Å", "structure": {"cell_A": [[8.631, 0.0, 0.0], [-4.316, 7.475, 0.0], [0.0, 0.0, 40.96]], "symbols": "Sb Sb Sb Sb Te Sb Te Sb Te Sb Sb Sb Sb Te Sb Te Sb Te Sb Sb Sb Sb Te Sb Te Sb Te Sb Sb Sb Sb Te Sb Te Sb Te Zr Zr Zr Zr Zr Zr Zr Zr Zr Zr Zr Zr Zr Zr Zr Zr Zr Zr Zr Zr Zr Zr Zr Zr Zr Zr Zr Zr Zr Zr Zr Zr Zr Zr Zr", "substrate_atoms": 36, "positions_from_the_learned_potential_A": [[0.0, 0.0, 6.57], [0.01, 2.5, 8.09], [2.15, 1.24, 10.39], [0.0, 0.0, 11.9], [0.0, 2.49, 14.46], [2.16, 1.25, 16.15], [4.23, 7.44, 18.18], [0.0, 2.49, 20.04], [2.22, 1.67, 22.03], [-2.15, 3.74, 6.57], [-2.15, 6.24, 8.09], [-0.0, 4.98, 10.39], [-2.16, 3.74, 11.9], [-2.16, 6.23, 14.46], [0.0, 4.98, 16.15], [-2.16, 3.82, 18.18], [-2.21, 6.29, 19.96], [-0.4, 4.82, 22.02], [4.32, 0.0, 6.57], [4.32, 2.5, 8.09], [6.47, 1.24, 10.39], [4.32, 0.0, 11.9], [4.32, 2.49, 14.46], [6.47, 1.25, 16.15], [-0.01, 7.47, 18.17], [4.37, 2.5, 19.95], [6.79, 0.99, 22.01], [2.16, 3.74, 6.57], [2.16, 6.24, 8.09], [4.31, 4.98, 10.39], [2.16, 3.74, 11.9], [2.16, 6.23, 14.46], [4.32, 4.98, 16.15], [2.22, 3.69, 18.18], [2.12, 6.17, 19.96], [4.31, 4.99, 21.89], [2.44, 0.37, 34.39], [-1.26, 6.07, 31.97], [2.44, 0.38, 29.37], [-1.25, 6.03, 26.86], [2.43, 0.23, 24.45], [-0.03, 2.51, 34.39], [0.59, 0.73, 31.97], [-0.02, 2.51, 29.37], [0.55, 0.76, 26.79], [-0.03, 2.5, 24.13], [3.67, 6.78, 34.39], [4.29, 5.0, 31.97], [3.68, 6.78, 29.37], [4.29, 5.01, 26.74], [3.68, 6.79, 24.23], [-2.49, 4.64, 34.39], [6.76, 2.87, 31.97], [-2.49, 4.65, 29.37], [6.79, 2.88, 26.78], [-2.47, 4.62, 24.24], [5.52, 1.44, 34.39], [1.83, 7.14, 31.97], [5.53, 1.44, 29.37], [1.85, 7.16, 26.85], [5.41, 1.5, 24.43], [0.59, 5.71, 34.39], [1.21, 3.94, 31.97], [0.59, 5.72, 29.37], [1.19, 3.89, 26.77], [0.7, 5.78, 24.44], [3.05, 3.58, 34.39], [3.68, 1.8, 31.97], [3.06, 3.58, 29.37], [3.64, 1.82, 26.85], [3.04, 3.58, 24.24]], "relaxed_positions_A": [[0.0, 0.0, 6.57], [0.01, 2.5, 8.09], [2.15, 1.24, 10.39], [0.0, 0.0, 11.9], [0.0, 2.49, 14.46], [2.16, 1.25, 16.15], [4.25, 7.42, 18.15], [0.02, 2.47, 20.22], [2.31, 1.78, 22.06], [-2.15, 3.74, 6.57], [-2.15, 6.24, 8.09], [-0.0, 4.98, 10.39], [-2.16, 3.74, 11.9], [-2.16, 6.23, 14.46], [0.0, 4.98, 16.15], [-2.16, 3.83, 18.15], [-2.23, 6.37, 19.91], [-0.58, 4.78, 22.06], [4.32, 0.0, 6.57], [4.32, 2.5, 8.09], [6.47, 1.24, 10.39], [4.32, 0.0, 11.9], [4.32, 2.49, 14.46], [6.47, 1.25, 16.15], [0.04, 7.48, 18.12], [4.41, 2.54, 19.91], [6.81, 0.91, 22.01], [2.16, 3.74, 6.57], [2.16, 6.24, 8.09], [4.31, 4.98, 10.39], [2.16, 3.74, 11.9], [2.16, 6.23, 14.46], [4.32, 4.98, 16.15], [2.25, 3.69, 18.16], [2.09, 6.1, 20.05], [4.35, 5.04, 21.86], [2.45, 0.38, 34.38], [-1.25, 6.08, 31.96], [2.45, 0.38, 29.36], [-1.25, 6.03, 26.86], [2.48, 0.24, 24.43], [-0.02, 2.51, 34.38], [0.6, 0.74, 31.96], [-0.01, 2.52, 29.36], [0.56, 0.78, 26.74], [-0.02, 2.5, 24.07], [3.68, 6.78, 34.38], [4.3, 5.01, 31.96], [3.69, 6.79, 29.36], [4.29, 5.01, 26.79], [3.66, 6.76, 24.25], [-2.49, 4.65, 34.38], [6.77, 2.87, 31.96], [-2.48, 4.65, 29.36], [6.84, 2.86, 26.72], [-2.53, 4.65, 24.29], [5.53, 1.44, 34.38], [1.84, 7.14, 31.96], [5.54, 1.45, 29.36], [1.85, 7.15, 26.85], [5.38, 1.47, 24.38], [0.6, 5.72, 34.38], [1.22, 3.94, 31.96], [0.6, 5.72, 29.36], [1.2, 3.87, 26.72], [0.67, 5.84, 24.39], [3.06, 3.58, 34.38], [3.69, 1.8, 31.96], [3.07, 3.58, 29.36], [3.68, 1.83, 26.85], [3.09, 3.61, 24.26]], "largest_force_eV_per_A": 0.065}, "notes_on_the_results": {"warnings": ["Sb₂Te has few states at its Fermi level, which its faces, strain or doping can therefore move, and it's calculated without spin–orbit coupling. On this k-mesh its slab shows a gap of 0.12 eV, within which that level is unsure, and the standard errors allow half of it."]}, "run_times": ["structure search with the learned potential PET-MAD and D3 (71 atoms): 93 s on 16 vCPUs (AMD EPYC).", "r²SCAN+rVV10 relaxation of a slab in our DFT code, 4 runs (36 to 71 atoms): 30 to 178 s each on 16 vCPUs (Intel Xeon).", "r²SCAN+rVV10 single point of a slab in our DFT code, 2 runs (71 atoms): 284 to 350 s each on 60 vCPUs (Intel Xeon).", "r²SCAN+rVV10 single point of a slab in our DFT code, 2 runs (36 atoms): 129 to 222 s each on 16 vCPUs (Intel Xeon).", "r²SCAN+rVV10 relaxation of a slab in our DFT code (35 atoms): 75 s on 16 vCPUs (Intel Xeon).", "r²SCAN+rVV10 single point of a slab in our DFT code (35 atoms): 289 s on 16 vCPUs (Intel Xeon)."]}